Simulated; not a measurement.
{"material": "amorphous SiO₂/largely crystalline HfO₂ with an oxide layer of 75% Ga and 25% Ba", "family": "dipole layers between amorphous silica and largely crystalline hafnia", "design": {"dopant": "Ga", "codopant": "Ba", "share": 25}, "added_cations_1e14_per_cm2": {"Ba": 1.81, "Ga": 5.44}, "method": "Learned potentials made this structure. NEP89 quenched the two films, and PET-MAD relaxed them, and then, with every mass set to 25 u, melted the middle of the stack at 5000 K, held it at 3200 K for 4.5 ps, cooled it to 1400 K in 9 ps and then to 100 K, and relaxed it. r²SCAN at 500 eV (PAW, Γ point, dipole correction) then relaxed it for up to 12 steps, towards 0.12 eV/Å. Atoms tagged 0 stayed where the potentials put them, and those tagged 2 moved as one body. The undoped stacks' and crystalline oxides' values were calculated beforehand in the DFT code, with the same PAW files. A threshold shift is the vacuum step of a blank, which is the same stack with a layer of HfO₂, less this stack's.", "check_against_measurements": "This method missed its check: for six elements, differences between mean shifts were 0.32 V off, where 0.25 was allowed and predicting no change gives 0.44. That supports a large change's direction, and not its size. The other quantities are unchecked. No measured shift was compared for Ba. No measured shift was compared for Ga.", "limits": "There is no silicon channel, gate metal or fixed charge, and the layer was put at the interface by hand. The potentials have no explicit long-range electrostatics. PET-MAD's energies favour large dipoles more than r²SCAN's do, so it probably exaggerates differences between layers. The slab's free faces can set its gap. The melt's height is fixed by an assumed volume for each oxide, which the added thickness mostly repeats.", "note": "This is one small glass. Its step scatters from glass to glass by 0.6 to 1.2 V, depending on the layer, so only the mean of many is a prediction. A state's shares are as the DFT code divides it among the atoms, and another division would give other shares.", "zero_of_the_shifts": "The blank only adds HfO₂ to HfO₂, which should shift nothing, yet its vacuum step lies 0.26 ± 0.05 V from that of the stack with no layer, for an unknown cause. So the zero of these shifts is unsure by about that much, and those from the blank were mostly more negative than the measured ones.", "threshold_shift_of_all_cells_V": {"mean": -0.39, "standard_error": 0.079, "cells": 128, "mean_from_the_stack_with_no_layer": -0.126}, "r2SCAN": {"vacuum_step_hafnia_less_silica_eV": -1.358, "slab_gap_eV": 3.864, "highest_filled_state_shares": {"O": 0.94, "Si": 0.0, "Hf": 0.03, "Ba": 0.01, "Ga": 0.03}, "lowest_empty_state_shares": {"O": 0.48, "Si": 0.01, "Hf": 0.13, "Ba": 0.01, "Ga": 0.38}, "threshold_shift_V": -0.26, "largest_force_left_eV_per_angstrom": 0.102, "dopants": {"Ba": {"effective_coordination_number": 7.81, "oxygen_bond_angstrom": 2.889, "share_of_its_oxygens_on_Si": 0.38, "share_of_its_oxygens_on_Hf": 0.5}, "Ga": {"effective_coordination_number": 3.77, "oxygen_bond_angstrom": 1.838, "share_of_its_oxygens_on_Si": 0.33, "share_of_its_oxygens_on_Hf": 0.56}}, "Si_O_Si_bridges": 45, "oxygens_on_one_Si": 6, "O_O_bonds": 0}, "structure_from_the_learned_potentials": {"cell_angstrom": [10.5, 10.5, 28.0], "elements": "O O O O Si O Si O O O O O Si O O Si Si Si O Si Si O O O Si O Si O O Si O O O Si O O O O O Si Si O O Si O O O O O Si Si O O O O O O Si Si O Si O O O Si Si O O Si O O Si O O Hf Hf O O O O O O O O O Hf Hf O Hf O Hf Hf Hf Hf O O Hf O Hf O O O O O O O O Hf Hf O Hf Hf Hf O O O Hf O O O O O O Hf O Hf O O O O O O Hf Hf O O O Hf O O O O Hf Hf Ba Ga O O O Ga Ga O O O O Ga O O Ga O O Ba Ga", "tags": "1011000011011110101110010000111011011111000100010111010000001110010100101121121211222112121112222122121112122222112222212112111112122121111222121111111111111111111", "positions_angstrom": [[3.983, 7.709, 10.242], [8.443, 6.073, 7.571], [7.912, 5.561, 10.006], [5.133, 9.772, 11.602], [9.724, 2.888, 8.053], [2.887, 0.908, 7.757], [4.263, 3.494, 6.725], [10.034, 6.24, 5.562], [0.995, 9.292, 9.711], [8.231, 3.02, 11.992], [4.219, 4.968, 6.058], [10.15, 6.62, 9.984], [3.632, 1.742, 8.952], [5.334, 5.559, 9.619], [1.132, 5.887, 12.132], [7.697, 0.242, 5.582], [2.044, 1.777, 11.708], [8.454, 5.959, 5.938], [0.882, 0.598, 11.665], [2.254, 4.758, 11.732], [6.531, 4.868, 10.393], [3.634, 6.554, 7.92], [2.22, 6.694, 5.756], [1.397, 3.31, 11.79], [1.938, 1.7, 6.671], [7.77, 4.581, 5.348], [6.352, 8.117, 5.842], [4.83, 7.526, 5.698], [9.773, 5.978, 15.393], [5.886, 0.102, 10.428], [6.693, 3.315, 9.924], [3.028, 2.708, 5.969], [8.925, 8.852, 8.777], [9.165, 5.708, 9.013], [8.655, 2.882, 6.865], [9.032, 2.12, 9.4], [6.357, 4.928, 12.033], [3.4, 4.53, 12.829], [2.702, 1.826, 10.238], [7.856, 2.343, 10.53], [7.491, 9.409, 8.226], [9.236, 10.458, 5.139], [0.541, 7.594, 7.656], [1.146, 9.523, 11.308], [6.641, 9.567, 5.11], [3.904, 3.24, 8.317], [10.012, 4.357, 8.687], [6.608, 9.513, 9.534], [6.643, 8.289, 7.425], [3.89, 6.267, 9.503], [7.112, 3.771, 12.991], [2.63, 9.224, 11.853], [7.672, 0.173, 7.217], [9.103, 6.424, 12.479], [0.144, 10.117, 7.424], [0.609, 8.67, 5.255], [5.844, 3.1, 6.554], [0.024, 8.908, 8.504], [0.727, 7.261, 6.056], [7.322, 1.73, 5.03], [10.365, 6.821, 11.62], [3.1, 1.518, 12.892], [2.83, 5.28, 10.282], [1.306, 0.767, 5.499], [0.179, 10.134, 5.793], [4.064, 8.51, 11.654], [0.671, 2.4, 7.472], [5.92, 2.843, 13.575], [3.73, 6.478, 6.322], [7.495, 7.1, 5.296], [4.964, 0.981, 9.442], [7.357, 3.101, 5.937], [7.692, 3.89, 17.285], [10.245, 3.847, 17.32], [7.348, 7.327, 22.542], [0.984, 3.901, 18.886], [10.276, 9.071, 19.298], [8.496, 2.077, 22.969], [4.721, 5.265, 15.068], [8.822, 3.828, 21.156], [4.922, 2.036, 19.276], [7.483, 9.016, 19.126], [3.246, 5.574, 22.967], [0.848, 3.824, 20.964], [0.809, 9.076, 22.922], [1.182, 0.384, 18.834], [8.861, 2.133, 17.571], [8.497, 9.075, 22.97], [6.243, 3.889, 18.826], [6.097, 3.829, 20.957], [3.711, 9.166, 17.276], [3.861, 1.965, 17.476], [1.248, 7.399, 18.913], [7.348, 3.827, 22.543], [3.252, 9.081, 22.966], [6.056, 9.078, 22.911], [4.688, 9.079, 21.436], [7.794, 0.258, 17.365], [9.94, 9.078, 21.447], [3.251, 2.078, 22.966], [7.793, 7.291, 17.308], [3.567, 3.827, 21.149], [7.405, 2.117, 19.038], [7.45, 5.576, 19.123], [3.844, 9.748, 15.244], [3.572, 7.328, 21.156], [2.083, 5.144, 15.901], [4.687, 2.079, 21.436], [7.351, 0.326, 22.543], [0.807, 2.079, 22.924], [9.939, 2.078, 21.448], [2.101, 3.826, 22.546], [6.396, 0.281, 18.876], [9.029, 1.788, 15.544], [8.82, 7.33, 21.151], [6.051, 5.578, 22.914], [2.101, 7.327, 22.547], [6.098, 7.326, 20.955], [0.85, 7.33, 20.963], [4.938, 5.652, 19.235], [3.571, 0.33, 21.15], [2.364, 7.561, 16.849], [10.221, 2.085, 19.294], [2.106, 0.327, 22.548], [2.315, 9.082, 18.952], [6.266, 7.323, 18.804], [9.156, 9.252, 15.565], [2.24, 2.349, 18.688], [4.675, 3.874, 17.404], [0.803, 5.582, 22.915], [4.931, 7.373, 17.166], [8.494, 5.58, 22.966], [4.685, 5.577, 21.438], [3.736, 5.68, 17.042], [6.055, 2.08, 22.91], [4.946, 9.084, 19.183], [10.168, 5.559, 19.331], [8.871, 5.56, 17.666], [5.148, 0.358, 17.251], [8.824, 0.327, 21.157], [0.85, 0.326, 20.967], [6.099, 0.326, 20.957], [8.947, 9.012, 17.641], [9.935, 5.58, 21.442], [6.623, 10.202, 14.884], [4.294, 3.583, 14.155], [10.379, 7.267, 17.452], [2.548, 0.378, 17.282], [0.166, 8.405, 11.946], [10.136, 0.28, 15.469], [0.934, 6.551, 16.014], [7.11, 0.985, 11.019], [3.661, 2.304, 15.394], [2.227, 5.548, 18.61], [1.088, 0.89, 14.644], [8.425, 6.326, 14.15], [10.334, 0.322, 17.393], [7.935, 4.513, 14.14], [5.376, 6.526, 13.945], [4.386, 7.525, 12.859], [6.926, 7.357, 14.31], [0.069, 3.529, 14.393], [2.897, 0.689, 14.58]]}, "structure_after_r2SCAN": {"cell_angstrom": [10.5, 10.5, 28.0], "elements": "O O O O Si O Si O O O O O Si O O Si Si Si O Si Si O O O Si O Si O O Si O O O Si O O O O O Si Si O O Si O O O O O Si Si O O O O O O Si Si O Si O O O Si Si O O Si O O Si O O Hf Hf O O O O O O O O O Hf Hf O Hf O Hf Hf Hf Hf O O Hf O Hf O O O O O O O O Hf Hf O Hf Hf Hf O O O Hf O O O O O O Hf O Hf O O O O O O Hf Hf O O O Hf O O O O Hf Hf Ba Ga O O O Ga Ga O O O O Ga O O Ga O O Ba Ga", "tags": "1011000011011110101110010000111011011111000100010111010000001110010100101121121211222112121112222122121112122222112222212112111112122121111222121111111111111111111", "positions_angstrom": [[3.963, 7.816, 10.208], [8.443, 6.073, 7.571], [7.921, 5.574, 9.976], [5.149, 9.815, 11.62], [9.724, 2.888, 8.053], [2.887, 0.908, 7.757], [4.263, 3.494, 6.725], [10.034, 6.24, 5.562], [1.009, 9.328, 9.672], [8.166, 3.132, 11.993], [4.219, 4.968, 6.058], [10.157, 6.692, 9.901], [3.581, 1.769, 8.949], [5.32, 5.644, 9.576], [1.058, 6.01, 12.075], [7.697, 0.242, 5.582], [1.903, 1.918, 11.585], [8.454, 5.959, 5.938], [0.746, 0.726, 11.548], [2.172, 4.887, 11.633], [6.509, 4.921, 10.326], [3.634, 6.554, 7.92], [2.22, 6.694, 5.756], [1.29, 3.462, 11.672], [1.938, 1.7, 6.671], [7.77, 4.581, 5.348], [6.352, 8.117, 5.842], [4.83, 7.526, 5.698], [9.622, 6.384, 15.15], [5.872, 0.162, 10.443], [6.667, 3.361, 9.873], [3.028, 2.708, 5.969], [8.921, 8.862, 8.788], [9.176, 5.717, 8.993], [8.655, 2.882, 6.865], [9.006, 2.154, 9.413], [6.282, 5.009, 11.939], [3.327, 4.682, 12.702], [2.523, 1.938, 10.108], [7.826, 2.419, 10.533], [7.491, 9.409, 8.226], [9.236, 10.458, 5.139], [0.541, 7.594, 7.656], [1.092, 9.662, 11.247], [6.641, 9.567, 5.11], [3.904, 3.24, 8.317], [10.012, 4.357, 8.687], [6.602, 9.605, 9.517], [6.643, 8.289, 7.425], [3.88, 6.36, 9.495], [7.058, 3.953, 12.957], [2.598, 9.45, 11.742], [7.672, 0.173, 7.217], [9.004, 6.582, 12.282], [0.144, 10.117, 7.424], [0.609, 8.67, 5.255], [5.844, 3.1, 6.554], [0.024, 8.908, 8.504], [0.727, 7.261, 6.056], [7.322, 1.73, 5.03], [10.326, 6.954, 11.524], [3.04, 1.652, 12.674], [2.762, 5.406, 10.203], [1.306, 0.767, 5.499], [0.179, 10.134, 5.793], [3.981, 8.645, 11.607], [0.671, 2.4, 7.472], [5.87, 3.043, 13.599], [3.73, 6.478, 6.322], [7.495, 7.1, 5.296], [4.884, 1.03, 9.526], [7.357, 3.101, 5.937], [7.47, 4.337, 16.959], [10.032, 4.273, 16.977], [7.101, 7.787, 22.197], [0.751, 4.351, 18.554], [10.042, 9.538, 18.952], [8.249, 2.538, 22.625], [4.642, 5.564, 14.952], [8.575, 4.289, 20.812], [4.703, 2.463, 18.974], [7.267, 9.463, 18.778], [2.998, 6.034, 22.622], [0.601, 4.285, 20.619], [0.562, 9.537, 22.577], [0.942, 0.827, 18.498], [8.634, 2.58, 17.228], [8.25, 9.536, 22.625], [6.034, 4.321, 18.494], [5.849, 4.29, 20.612], [3.513, 9.586, 16.987], [3.622, 2.379, 17.213], [1.024, 7.871, 18.596], [7.101, 4.287, 22.198], [3.004, 9.541, 22.621], [5.808, 9.539, 22.566], [4.44, 9.54, 21.092], [7.575, 0.712, 17.034], [9.692, 9.538, 21.103], [3.003, 2.538, 22.621], [7.589, 7.732, 16.967], [3.32, 4.287, 20.804], [7.181, 2.567, 18.701], [7.211, 6.027, 18.779], [3.663, 10.098, 14.984], [3.325, 7.788, 20.812], [1.922, 5.56, 15.656], [4.44, 2.539, 21.091], [7.104, 0.786, 22.198], [0.559, 2.539, 22.58], [9.692, 2.538, 21.104], [1.854, 4.286, 22.202], [6.178, 0.731, 18.542], [8.81, 2.229, 15.199], [8.573, 7.791, 20.807], [5.804, 6.038, 22.569], [1.854, 7.787, 22.202], [5.851, 7.786, 20.61], [0.603, 7.79, 20.618], [4.688, 6.121, 18.871], [3.324, 0.79, 20.805], [2.173, 7.991, 16.58], [9.969, 2.535, 18.95], [1.858, 0.787, 22.203], [2.091, 9.539, 18.658], [6.07, 7.775, 18.462], [8.932, 9.7, 15.214], [1.984, 2.779, 18.377], [4.444, 4.269, 17.146], [0.556, 6.042, 22.57], [4.747, 7.801, 16.816], [8.246, 6.04, 22.621], [4.437, 6.037, 21.094], [3.555, 6.104, 16.828], [5.808, 2.54, 22.565], [4.726, 9.526, 18.849], [9.92, 6.004, 18.982], [8.658, 6.001, 17.32], [4.929, 0.808, 16.937], [8.576, 0.787, 20.812], [0.602, 0.786, 20.622], [5.851, 0.787, 20.612], [8.726, 9.462, 17.282], [9.688, 6.041, 21.097], [6.428, 10.751, 14.5], [4.253, 3.906, 14.061], [10.181, 7.746, 17.118], [2.322, 0.792, 16.961], [0.146, 8.522, 11.899], [9.909, 0.726, 15.125], [0.78, 6.977, 15.738], [7.071, 1.067, 11.054], [3.418, 2.678, 15.168], [1.986, 5.994, 18.338], [0.901, 1.297, 14.346], [8.273, 6.643, 13.917], [10.118, 0.772, 17.04], [7.832, 4.822, 14.041], [5.274, 6.884, 13.924], [4.121, 7.658, 12.841], [6.826, 7.722, 14.036], [0.014, 3.955, 14.198], [2.701, 1.03, 14.391]]}, "run_times": ["melt and quench of 2 cells with the learned potential PET-MAD, 64 runs (163 atoms): 2,168 to 7,586 s each on 4 vCPUs (AMD EPYC, Intel Xeon).", "r²SCAN relaxation, 128 runs (163 atoms): 116 to 710 s each on 16 vCPUs (AMD EPYC, Intel Xeon).", "HSE06 single point, 4 runs (163 atoms): 454 to 679 s each on 16 vCPUs (AMD EPYC)."]}